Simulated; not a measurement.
{"formula": "Rh2Pt3Sn", "space_group": "Fddd", "property": "band gap", "method": {"name": "HSE06, without phonons or spin–orbit coupling", "program": "dft", "known_error": "In our tests HSE06 closed several narrow gaps, of up to 0.3 eV, and an optical one of 0.75 eV. A zero can also be false where the real crystal has a lower symmetry."}, "notes": ["The remaining notes are on the crystal's structure and ground state.", "The magnetic orders were compared without spin–orbit coupling, which is strong on Rh, and can change which is lowest.", "r²SCAN can give a metal moments that are too large, or that the real one lacks, and can choose the wrong order."], "values": {"band_gap_eV": 0.0}, "structure": {"origin_choice": 2, "cell": {"a": 5.639, "b": 7.809, "c": 16.876}, "sites": [["Rh", "16g", 0.125, 0.125, 0.4557], ["Pt", "8a", 0.125, 0.125, 0.125], ["Pt", "16g", 0.125, 0.125, 0.2893], ["Sn", "8b", 0.125, 0.125, 0.625]], "relaxed_in": "r²SCAN", "starting_structure": "a calculated one from the Alexandria database"}, "ground_state": {"method": "r²SCAN", "program": "dft", "energy_above_hull_meV_per_atom": 66, "band_gap_eV": 0.0, "band_gap_with_spin_orbit_eV": 0.0, "magnetic_order": "ferromagnetic"}, "notes_on_the_results": {"notes": ["Neither spin has a gap at the Fermi level in HSE06."]}, "run_times": {"this_property": ["HSE06 single point with band energies (12 atoms, 96 k-points, bands at 6 k-points, spin-polarised): 3.6 min on 16 vCPUs (Intel Xeon).", "HSE06 single point (12 atoms, 96 k-points, spin-polarised): 1.9 min on 16 vCPUs (Intel Xeon).", "Together these used 88 vCPU-minutes."]}}